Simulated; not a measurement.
{"guest": "Rh", "face": "C49-TiSi₂(021)", "about": "Rh in place of Si, from the face inwards. That bears on whether it gathers at the face of a growing film of TiSi2, or is buried in it. The face was cut from the crystal with a = 3.54, b = 13.59, c = 3.57 Å, with Si outermost. By rev-vdW-DF2's static energies this ending would take up more Si even at the film's Si-poor limit, so the real face would probably be partly covered.", "method": "Plane-wave PAW DFT in VASP 6.6.1, with its usual datasets at 450 eV. rev-vdW-DF2 made the structures, from the proposals of the learned potential PET-MAD. RPBE, BEEF-vdW and r²SCAN+rVV10 are single points on those, with all lengths scaled to each one's own lattice. The face is an ideal one, in a small cell with no other defect, and energies are electronic unless they say otherwise. The slab is Ti24Si48, 11.8 Å thick with its lowest 24 atoms held, in a cell of 0.81 nm² by 25.3 Å. Its k-mesh is 2×2 shifted for structures and 4×4 shifted for energies, which are extrapolated from a Gaussian smearing of 0.2 eV, and have a dipole correction. The slab's runs have no spin, and each state was tested for a magnet from one start in rev-vdW-DF2. Against rev-vdW-DF2's, lengths are +0.8% in RPBE, -0.1% in BEEF-vdW, -0.4% in r²SCAN+rVV10. The guest is counted from solid Rh, and the atom that it replaces from solid Si, which needn't be in equilibrium with this compound.", "search": "One Si atom was replaced in each of 4 of its planes, which belong to 2 unlike sublattices. Energies are compared within each. At each site, PET-MAD relaxed 32 starts up to 1.5 Å off the site, and DFT the lowest one or two that stayed within 2.4 Å of it and left the other atoms on theirs. Any structure in which whole planes of the film had slid was set aside, even if lower, since these values are for the unfaulted film. The guest may be lower between the atoms, on top of the face, or where a neighbour has filled the site, none of which is sought here, and nor is any barrier.", "known_errors": ["Our check against measurements, mostly quoted ones, had only lone atoms in pure metals, with no halogen and only two on a lattice site. It added the interstitials' zero-point energies. For the deepest H's energy against the enthalpy of solution in the bulk, in 14 cases (H), rev-vdW-DF2 was off by a mean 0.11 eV (24% of their mean size), and by 21% in the changes between them, which met our mark. The first figure is 42% in RPBE, 52% in BEEF-vdW and 23% in r²SCAN+rVV10. For the face's state against the deepest, beside the enthalpy of segregation, in 15 cases (C, S, Si and H), rev-vdW-DF2 was off by a mean 0.29 eV (23% of their mean size), and by 56% in the changes between them, which missed our mark. The first figure is 25% in RPBE, 25% in BEEF-vdW and 30% in r²SCAN+rVV10. Those on a lattice site were off by 0.70 eV (50%) and 0.75 eV (79%), against measurements that we had marked beforehand as weak.", "In random samples, the differences between a case's states and tops moved by a mean 0.01 eV (1% of their mean size) and at most 0.10 eV, in 174 cases, with two more k-points each way in rev-vdW-DF2. Lone atoms' formation energies then moved by a mean 0.01 eV (1% of their mean size) and at most 0.14 eV, in 171 cases. The Bader charges' grid wasn't tested.", "Our DFT code, a second code with its own datasets, differed on the energies between states and tops by a mean 0.02 eV (1% of their mean size) and at most 0.14 eV, in 122 cases, and in r²SCAN+rVV10 by a mean 0.02 eV (1% of their mean size) and at most 0.15 eV, in 122 cases. It didn't repeat the formation energies.", "On lattice sites, a larger slab moved those differences in rev-vdW-DF2 by a mean 0.11 eV (13% of their mean size) and at most 0.53 eV, in 18 cases, and the formation energies by a mean 0.09 eV (5% of their mean size) and at most 0.59 eV, in 20 cases.", "Between the atoms, a larger slab moved those differences in rev-vdW-DF2 by a mean 0.08 eV (4% of their mean size) and at most 0.37 eV, in 9 cases, and the formation energies by a mean 0.05 eV (4% of their mean size) and at most 0.20 eV, in 9 cases.", "With three times the starts, on the same potential, 1 of 119 states and 1 of 15 tops were new or over 0.05 eV lower."], "sites": [{"site_under_the_outermost_atoms_Å": 0.0, "sublattice": "A", "the_guest_lies": "beside or over the vacancy, rather than in it", "formation_energy_eV": {"rev-vdW-DF2": 0.32, "RPBE": 0.01, "BEEF-vdW": 0.05, "r²SCAN+rVV10": 0.23, "range": "0.31 eV, 203% of their mean size", "signs": "too near zero to tell"}, "energy_over_that_at_5.4_Å_eV": {"rev-vdW-DF2": -0.38, "RPBE": -0.55, "BEEF-vdW": -0.6, "r²SCAN+rVV10": -0.4, "range": "0.22 eV, 46% of their mean size", "signs": "agree"}, "in_rev-vdW-DF2": {"move_off_the_site_Å": 0.85, "height_over_the_clean_face's_outermost_atoms_Å": 0.08, "nearest_neighbours_Å": {"Si": [2.42, 2.5], "Ti": [2.47, 2.48]}, "bader_charge_e": -0.82, "largest_move_of_a_film_atom_Å": 0.22, "it_and_its_neighbours_Å": "Rh 0.00 0.00 0.08; Si -0.85 0.59 -2.11; Ti -0.45 -1.98 -1.34; Ti 1.69 1.12 -1.34; Si 2.04 -1.41 -0.24"}}, {"site_under_the_outermost_atoms_Å": 0.3, "sublattice": "B", "the_guest_lies": "in the site", "formation_energy_eV": {"rev-vdW-DF2": -0.07, "RPBE": -0.34, "BEEF-vdW": -0.29, "r²SCAN+rVV10": -0.19, "range": "0.27 eV, 121% of their mean size", "signs": "agree"}, "energy_over_that_at_5.1_Å_eV": {"rev-vdW-DF2": -0.13, "RPBE": -0.3, "BEEF-vdW": -0.33, "r²SCAN+rVV10": -0.22, "range": "0.20 eV, 82% of their mean size", "signs": "agree"}, "in_rev-vdW-DF2": {"move_off_the_site_Å": 0.59, "height_over_the_clean_face's_outermost_atoms_Å": -0.5, "nearest_neighbours_Å": {"Si": [2.49, 2.49, 2.52, 2.7], "Ti": [2.55, 2.55]}, "bader_charge_e": -0.87, "largest_move_of_a_film_atom_Å": 0.29, "it_and_its_neighbours_Å": "Rh 0.00 0.00 -0.50; Si 0.03 -2.12 -1.81; Si 1.99 0.73 -1.81; Si -0.63 0.43 -2.91; Ti -0.03 2.42 -1.32; Ti -2.27 -0.83 -1.32; Si -2.17 1.50 0.05"}}, {"site_under_the_outermost_atoms_Å": 5.1, "sublattice": "B", "the_guest_lies": "in the site", "formation_energy_eV": {"rev-vdW-DF2": 0.06, "RPBE": -0.04, "BEEF-vdW": 0.04, "r²SCAN+rVV10": 0.04, "range": "0.10 eV, of values near zero", "signs": "differ"}, "in_rev-vdW-DF2": {"move_off_the_site_Å": 0.32, "height_over_the_clean_face's_outermost_atoms_Å": -5.24, "nearest_neighbours_Å": {"Si": [2.48, 2.48, 2.5, 2.5, 2.73, 2.73], "Ti": [2.59, 2.61, 2.9, 2.9]}, "bader_charge_e": -1.02, "largest_move_of_a_film_atom_Å": 0.2, "it_and_its_neighbours_Å": "Rh 0.00 0.00 -5.24; Si -1.44 -1.08 -3.53; Si 0.51 1.73 -3.53; Si 1.90 0.81 -6.65; Si -0.08 -2.06 -6.65; Ti -0.52 0.36 -7.75; Ti -2.02 1.39 -4.34; Si -2.52 -0.31 -6.25; Si -0.60 2.47 -6.25; Ti 0.64 -2.62 -4.18; Ti 2.68 0.33 -4.18"}}, {"site_under_the_outermost_atoms_Å": 5.4, "sublattice": "A", "the_guest_lies": "in the site", "formation_energy_eV": {"rev-vdW-DF2": 0.7, "RPBE": 0.56, "BEEF-vdW": 0.65, "r²SCAN+rVV10": 0.63, "range": "0.14 eV, 22% of their mean size", "signs": "agree"}, "in_rev-vdW-DF2": {"move_off_the_site_Å": 0.34, "height_over_the_clean_face's_outermost_atoms_Å": -5.54, "nearest_neighbours_Å": {"Si": [2.42, 2.45, 2.83, 2.83, 2.85], "Ti": [2.63, 2.63, 2.66, 2.66, 3.02, 3.02]}, "bader_charge_e": -1.08, "largest_move_of_a_film_atom_Å": 0.25, "it_and_its_neighbours_Å": "Rh 0.00 0.00 -5.54; Si 0.63 -0.44 -3.24; Si 1.91 -1.32 -6.31; Ti 0.13 2.18 -4.07; Ti -2.00 -0.89 -4.07; Ti -0.54 -1.86 -7.37; Ti 1.55 1.16 -7.37; Si -2.59 -0.32 -6.64; Si -0.61 2.54 -6.64; Si -2.31 1.60 -5.06; Ti 0.78 -2.71 -4.46; Ti 2.81 0.23 -4.46"}}], "doubts": ["Some of these results are doubtful; see the notes after them."], "notes_on_the_results": {"doubts": ["The state at 0.0 Å wasn't fully relaxed, and has a force of 0.07 eV/Å."]}, "run_times": ["rev-vdW-DF2 single points on a crystal at several volumes in VASP, 3 runs (1 to 6 atoms): 361 to 1,139 s each on 16 vCPUs (AMD EPYC).", "RPBE single points on a crystal at several volumes in VASP, 3 runs (1 to 6 atoms): 23 to 303 s each on 16 vCPUs (AMD EPYC, Intel Xeon).", "BEEF-vdW single points on a crystal at several volumes in VASP, 3 runs (1 to 6 atoms): 242 to 1,017 s each on 16 vCPUs (AMD EPYC, Intel Xeon).", "r²SCAN+rVV10 single points on a crystal at several volumes in VASP, 3 runs (1 to 6 atoms): 82 to 1,072 s each on 16 vCPUs (AMD EPYC).", "a search with the learned potential PET-MAD, 5 runs (72 atoms): 45 to 107 s each on 16 vCPUs (AMD EPYC).", "rev-vdW-DF2 relaxation of a slab in VASP, with the learned potential PET-MAD choosing the steps, 6 runs (72 atoms): 470 to 1,388 s each on 16 vCPUs (AMD EPYC, Intel Xeon).", "rev-vdW-DF2 single point on a slab in VASP, with Bader's charges by critic2, 5 runs (72 atoms): 879 to 2,320 s each on 16 vCPUs (AMD EPYC, Intel Xeon).", "RPBE, BEEF-vdW and r²SCAN+rVV10 single points on a slab in VASP, 5 runs (72 atoms): 4,184 to 4,708 s each on 16 vCPUs (AMD EPYC, Intel Xeon).", "rev-vdW-DF2 test for spin in VASP, 5 runs (72 atoms): 998 to 2,740 s each on 16 vCPUs (AMD EPYC, Intel Xeon)."]}